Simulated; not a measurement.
{"material": "SrHfO₃/Sr₀.₅Pb₀.₅Sn₀.₅Ti₀.₅O₃ on Sr₀.₅Pb₀.₅Sn₀.₅Ti₀.₅O₃(001)", "family": "junctions of perovskite oxides", "design": {"substrate": "Sr0.5Pb0.5Sn0.5Ti0.5O3", "face": "001", "first": "SrHfO3", "second": "Sr0.5Pb0.5Sn0.5Ti0.5O3"}, "junction": "SrHfO₃/Sr₀.₅Pb₀.₅Sn₀.₅Ti₀.₅O₃ on Sr₀.₅Pb₀.₅Sn₀.₅Ti₀.₅O₃(001)", "structure": "perovskite", "substrate": "Sr₀.₅Pb₀.₅Sn₀.₅Ti₀.₅O₃", "face": "(001)", "method": {"program": "dft", "version": "0.2.0 for most permittivities and relaxations of superlattices", "settings": "PAW at 520 eV. Each layer is relaxed in r²SCAN as a strained bulk crystal. Its band edges are those of a dielectric-dependent hybrid, which is PBE0 with its share of exact exchange set once to the inverse of the layer's electronic permittivity in r²SCAN. r²SCAN adds the shifts from a finer k-mesh and from spin–orbit coupling. The potentials at the atoms of an r²SCAN superlattice line up the two layers, whose middles are held while the interfaces relax, and the barriers are the mean of its two interfaces'."}, "check_against_measurements": {"summary": "The barrier for holes was compared with five measured junctions (Schafranek et al., 2011; Treske et al., 2015; Baniecki et al., 2017; Kim et al., 2019; Hoffmann et al., 2026), which are too few for a verdict. Two of the five are photoemission values that their authors think 0.3 and 0.4 eV too small, and two more junctions were left out since laboratories disagree. Its mean error was 0.58 eV in a value, more than the measured values' mean size of 0.34 eV, and 0.43 eV in a change between two junctions, which beats predicting no change (0.73 eV) only through one of the five. Two barriers calculated as 1.1 eV were measured as 0.16 and 0.30 eV, and one calculated as −0.54 eV as 0.15 eV. HSE06, which hadn't been chosen beforehand, did better on the same five, with 0.37 eV in a value and 0.16 eV in a change. The barrier for electrons did worse than predicting no change, with a mean error of 1.2 eV on six junctions, whose values were derived from valence offsets and gaps, or from tunnelling fits that their authors call underestimates (Kim et al., 2017 and 2019; Cho et al., 2021). Alloys and the gaps are unchecked.", "properties": {"barrier for holes": {"bar": "missed, with too few cases, an error in a change of 0.43 eV, against a bar of 0.35 and 0.73 for predicting no change, and an error in a value of 0.58 eV, against a bar of 0.17", "least_change_taken_as_resolved": "0.75 eV"}}, "failed": {"barrier for electrons": "an error in a change of 0.83 eV, against a bar of 0.13 and 0.27 for predicting no change"}}, "warnings": "An alloy is one small ordered cell, the interfaces are undoped, and the atoms don't vibrate. Whether a layer could be grown, or would relax its strain, separate or take another structure, is untested. Each bulk layer keeps a centre of inversion, so a ferroelectric is calculated unpolarised. The superlattice's free planes can polarise. In five junctions with a titanate, barring their moves in the plane changed the r²SCAN line-up by up to 0.05 eV. Relaxed in the DFT code's r²SCAN, eleven alloys' lattice constants lay from 0.1% below to 0.8% above the interpolated ones, so an alloy's strains can be out by that much. Two B cations in equal amounts are in rock-salt order, whose gap may be far from a random alloy's. The layers share an AO plane at one interface and a BO₂ plane at the other, and the barriers are the mean of the two. Those planes leave no charge even where the cations' valences differ, so any electron gas is left out.", "definitions": "The barrier for electrons is the second layer's conduction edge less the first's, and that for holes is the first's valence edge less the second's. Of the four methods, the last is the result, and the only one that the check against measurements speaks of. The substrate only sets the lattice in the plane. Strain is positive under tension, against a lattice that in an alloy is interpolated linearly between calculated ones.", "barriers_from_the_first_layer_into_the_second_eV": {"r²SCAN": {"electrons": -1.242, "holes": -0.602}, "HSE06": {"electrons": -1.186, "holes": -0.89}, "dielectric-dependent hybrid": {"electrons": -1.397, "holes": -1.17}, "that hybrid with spin–orbit coupling": {"electrons": -1.373, "holes": -1.123}}, "calculated_alignment": "straddling (type I)", "layers": [{"material": "SrHfO₃", "is_an_ordered_model_of_an_alloy": false, "strains_along_the_cell_vectors_in_the_plane_percent": [-2.39, -2.39], "principal_strains_in_the_plane_percent": [-2.39, -2.39], "strain_along_the_growth_percent": 2.42, "mean_bonds_A": {"Hf–O": 2.066}, "mean_B_O_B_angles_degrees": {"in the plane": 152.8, "across the plane": 179.9}, "electronic_permittivity_r2scan": 4.11, "share_of_exact_exchange": 0.244, "orbitals_of_the_edges_r2scan": {"valence": {"O 2p": 0.98, "Hf 5p": 0.008, "Hf 4f": 0.01}, "conduction": {"O 2p": 0.034, "Hf 5d": 0.965}}, "gap_eV": {"r²SCAN": 4.686, "HSE06": 5.766, "dielectric-dependent hybrid": 6.457, "that hybrid with spin–orbit coupling": 6.313}, "structure_before_relaxing_A": {"symbols": ["O", "O", "O", "O", "O", "O", "O", "O", "O", "O", "O", "O", "Hf", "Hf", "Hf", "Hf", "Sr", "Sr", "Sr", "Sr"], "cell": [[5.642, 0.0, 0.0], [0.0, 5.642, 0.0], [0.0, 0.0, 8.293379]], "positions": [[1.26945, 1.55155, -0.207338], [4.09045, 1.26945, 0.207338], [1.55155, 4.37255, -0.207338], [4.37255, 4.09045, 0.207338], [0.282095, 0.0, 2.073345], [2.538905, 2.821, 2.073345], [1.55155, 1.26945, 4.354028], [4.37255, 1.55155, 3.939351], [1.26945, 4.09045, 4.354028], [4.09045, 4.37255, 3.939351], [-0.282095, 0.0, 6.220034], [3.103095, 2.821, 6.220034], [0.0, 0.0, 0.0], [2.821, 2.821, 0.0], [0.0, 0.0, 4.146689], [2.821, 2.821, 4.146689], [2.821, 0.0, 2.073345], [0.0, 2.821, 2.073345], [2.821, 0.0, 6.220034], [0.0, 2.821, 6.220034]]}, "structure_after_relaxing_A": {"symbols": ["O", "O", "O", "O", "O", "O", "O", "O", "O", "O", "O", "O", "Hf", "Hf", "Hf", "Hf", "Sr", "Sr", "Sr", "Sr"], "cell": [[5.642, 0.0, 0.0], [0.0, 5.642, 0.0], [0.0, 0.000401, 8.371674]], "positions": [[1.069707, 1.751699, 8.370204], [3.890707, 1.069702, 0.00147], [1.751293, 4.572699, 8.370204], [4.572293, 3.890702, 0.00147], [0.002397, 0.0001, 2.092918], [2.818603, 2.8211, 2.092918], [1.751293, 1.069903, 4.187307], [4.572293, 1.751498, 4.184367], [1.069707, 3.890903, 4.187307], [3.890707, 4.572498, 4.184367], [5.639603, 0.000301, 6.278755], [2.823397, 2.821301, 6.278755], [0.0, -0.0, 0.0], [2.821, 2.821, 0.0], [0.0, 0.000201, 4.185837], [2.821, 2.821201, 4.185837], [2.820407, 0.0001, 2.092918], [0.000593, 2.8211, 2.092918], [2.821593, 0.000301, 6.278755], [-0.000593, 2.821301, 6.278755]]}}, {"material": "Sr₀.₅Pb₀.₅Sn₀.₅Ti₀.₅O₃", "is_an_ordered_model_of_an_alloy": true, "strains_along_the_cell_vectors_in_the_plane_percent": [0.0, 0.0], "principal_strains_in_the_plane_percent": [-0.0, -0.0], "strain_along_the_growth_percent": -0.1, "mean_bonds_A": {"Sn–O": 2.056, "Ti–O": 1.965}, "mean_B_O_B_angles_degrees": {"in the plane": 166.0, "across the plane": 164.3}, "electronic_permittivity_r2scan": 5.38, "share_of_exact_exchange": 0.186, "orbitals_of_the_edges_r2scan": {"valence": {"O 2p": 0.717, "Pb 6s": 0.273}, "conduction": {"O 2s": 0.086, "O 2p": 0.047, "Sn 5s": 0.087, "Ti 3d": 0.687, "Pb 6p": 0.09}}, "gap_eV": {"r²SCAN": 2.842, "HSE06": 3.69, "dielectric-dependent hybrid": 3.891, "that hybrid with spin–orbit coupling": 3.817}, "structure_before_relaxing_A": {"symbols": ["O", "O", "O", "O", "O", "O", "O", "O", "O", "O", "O", "O", "Sn", "Ti", "Ti", "Sn", "Sr", "Pb", "Sr", "Pb"], "cell": [[5.642, 0.0, 0.0], [0.0, 5.642, 0.0], [0.0, 0.0, 7.98]], "positions": [[1.26945, 1.55155, -0.199475], [4.09045, 1.26945, 0.199475], [1.55155, 4.37255, -0.199475], [4.37255, 4.09045, 0.199475], [0.282136, 0.0, 1.995], [2.538864, 2.821, 1.995], [1.26945, 1.55155, 4.189475], [4.09045, 1.26945, 3.790525], [1.55155, 4.37255, 4.189475], [4.37255, 4.09045, 3.790525], [-0.282136, 0.0, 5.985], [3.103136, 2.821, 5.985], [0.0, 0.0, 0.0], [2.821, 2.821, 0.0], [0.0, 0.0, 3.99], [2.821, 2.821, 3.99], [2.821, 0.0, 1.995], [0.0, 2.821, 1.995], [2.821, 0.0, 5.985], [0.0, 2.821, 5.985]]}, "structure_after_relaxing_A": {"symbols": ["O", "O", "O", "O", "O", "O", "O", "O", "O", "O", "O", "O", "Sn", "Ti", "Ti", "Sn", "Sr", "Pb", "Sr", "Pb"], "cell": [[5.642, 0.0, 0.0], [-0.0, 5.642, 0.0], [-0.013208, -0.003254, 7.972061]], "positions": [[1.359026, 1.510621, 7.737037], [4.090847, 1.334181, 0.171138], [1.537944, 4.304565, 7.800924], [4.269766, 4.128125, 0.235025], [0.26952, 0.056584, 2.039731], [2.548913, 2.798637, 1.946964], [1.295122, 1.453993, 4.223295], [4.147286, 1.267746, 3.815771], [1.481505, 4.371, 4.15629], [4.33367, 4.184753, 3.748766], [5.359272, -0.059838, 5.932331], [3.079879, 2.840109, 6.025098], [0.0, -0.0, -0.0], [2.821, 2.821, -0.0], [-0.006604, -0.001627, 3.986031], [2.814396, 2.819373, 3.986031], [2.829255, -0.053464, 1.991058], [-0.034136, 2.773766, 1.993004], [2.799537, 0.05021, 5.981004], [0.020928, 2.86498, 5.979057]]}}], "superlattice": {"thicknesses_A": {"Sr₀.₅Pb₀.₅Sn₀.₅Ti₀.₅O₃": 21.9, "SrHfO₃": 27.2}, "atoms_held": [1, 3, 6, 8, 11, 14, 17, 20, 23, 26, 29, 31, 34, 36, 39, 42, 45, 48, 51, 53, 56, 59, 63, 66, 70, 73, 76, 79, 82, 85, 89, 92, 95, 98, 102, 105, 108, 111, 115, 118], "structure_before_relaxing_A": {"symbols": ["O", "O", "O", "O", "O", "O", "O", "O", "O", "O", "O", "O", "O", "O", "O", "O", "O", "O", "O", "O", "O", "O", "O", "O", "O", "O", "O", "O", "O", "O", "O", "O", "O", "Sn", "Sn", "Sn", "Ti", "Ti", "Ti", "Ti", "Ti", "Sn", "Sn", "Sn", "Sr", "Sr", "Sr", "Pb", "Pb", "Pb", "Sr", "Sr", "Pb", "Pb", "Pb", "O", "O", "O", "O", "O", "O", "O", "O", "O", "O", "O", "O", "O", "O", "O", "O", "O", "O", "O", "O", "O", "O", "O", "O", "O", "O", "O", "O", "O", "O", "O", "O", "O", "O", "O", "O", "O", "O", "O", "Hf", "Hf", "Hf", "Hf", "Hf", "Hf", "Hf", "Hf", "Hf", "Hf", "Hf", "Hf", "Hf", "Sr", "Sr", "Sr", "Sr", "Sr", "Sr", "Sr", "Sr", "Sr", "Sr", "Sr", "Sr", "Sr"], "cell": [[5.642, 0.0, 0.0], [-0.0, 5.642, 0.0], [-0.036322, -0.007645, 49.131108]], "positions": [[1.335912, 1.50623, 48.896084], [1.359026, 1.510621, 7.737037], [1.345818, 1.507367, 15.709098], [4.077639, 1.330927, 8.143199], [4.064431, 1.327673, 16.11526], [1.51483, 4.300174, 48.959971], [1.537944, 4.304565, 7.800924], [1.524736, 4.301311, 15.772985], [4.256558, 4.124871, 8.207086], [4.24335, 4.121617, 16.179147], [0.26952, 0.056584, 2.039731], [0.256312, 0.05333, 10.011792], [0.243104, 0.050076, 17.983853], [2.548913, 2.798637, 1.946964], [2.535705, 2.795383, 9.919025], [2.522497, 2.792129, 17.891086], [1.295122, 1.453993, 4.223295], [1.281914, 1.450739, 12.195356], [1.268706, 1.447485, 20.167417], [4.147286, 1.267746, 3.815771], [4.134078, 1.264492, 11.787832], [4.12087, 1.261238, 19.759893], [1.481505, 4.371, 4.15629], [1.468297, 4.367746, 12.128351], [1.455089, 4.364492, 20.100412], [4.33367, 4.184753, 3.748766], [4.320462, 4.181499, 11.720827], [4.307254, 4.178245, 19.692888], [5.359272, 5.582162, 5.932331], [5.346064, 5.578908, 13.904392], [3.079879, 2.840109, 6.025098], [3.066671, 2.836855, 13.997159], [3.053463, 2.833601, 21.96922], [0.0, 0.0, -0.0], [5.628792, 5.638746, 7.972061], [5.615584, 5.635492, 15.944122], [2.807792, 2.817746, 7.972061], [2.794584, 2.814492, 15.944122], [5.635396, 5.640373, 3.986031], [5.622188, 5.637119, 11.958092], [5.60898, 5.633865, 19.930153], [2.814396, 2.819373, 3.986031], [2.801188, 2.816119, 11.958092], [2.78798, 2.812865, 19.930153], [2.829255, 5.588536, 1.991058], [2.816047, 5.585282, 9.963119], [2.802839, 5.582028, 17.93518], [5.607864, 2.773766, 1.993004], [5.594656, 2.770512, 9.965065], [5.581448, 2.767258, 17.937126], [2.799537, 0.05021, 5.981004], [2.786329, 0.046956, 13.953065], [0.020928, 2.86498, 5.979057], [0.00772, 2.861726, 13.951118], [-0.005488, 2.858472, 21.923179], [1.033385, 1.74245, 24.014616], [1.033385, 1.742851, 32.38629], [1.033385, 1.743252, 40.757964], [3.854385, 1.060854, 24.017556], [3.854385, 1.061255, 32.38923], [3.854385, 1.061656, 40.760904], [3.890707, 1.069702, 0.00147], [1.714971, 4.56345, 24.014616], [1.714971, 4.563851, 32.38629], [1.714971, 4.564252, 40.757964], [4.535971, 3.881854, 24.017556], [4.535971, 3.882255, 32.38923], [4.535971, 3.882656, 40.760904], [4.572293, 3.890702, 0.00147], [5.608075, 5.633252, 26.109004], [5.608075, 5.633653, 34.480678], [5.608075, 5.634054, 42.852352], [2.782281, 2.812252, 26.109004], [2.782281, 2.812653, 34.480678], [2.782281, 2.813054, 42.852352], [1.714971, 1.061055, 28.203393], [1.714971, 1.061456, 36.575067], [1.714971, 1.061857, 44.946741], [4.535971, 1.74265, 28.200453], [4.535971, 1.743051, 36.572127], [4.535971, 1.743452, 44.943801], [1.033385, 3.882055, 28.203393], [1.033385, 3.882456, 36.575067], [1.033385, 3.882857, 44.946741], [3.854385, 4.56365, 28.200453], [3.854385, 4.564051, 36.572127], [3.854385, 4.564452, 44.943801], [5.603281, 5.633052, 21.923167], [5.603281, 5.633453, 30.294841], [5.603281, 5.633854, 38.666515], [5.603281, 5.634255, 47.038189], [2.787075, 2.812453, 30.294841], [2.787075, 2.812854, 38.666515], [2.787075, 2.813255, 47.038189], [5.605678, 5.633152, 24.016086], [5.605678, 5.633553, 32.38776], [5.605678, 5.633954, 40.759434], [2.784678, 2.812152, 24.016086], [2.784678, 2.812553, 32.38776], [2.784678, 2.812954, 40.759434], [2.821, 2.821, 0.0], [5.605678, 5.633353, 28.201923], [5.605678, 5.633754, 36.573597], [5.605678, 5.634155, 44.945271], [2.784678, 2.812353, 28.201923], [2.784678, 2.812754, 36.573597], [2.784678, 2.813155, 44.945271], [2.784085, 5.633252, 26.109004], [2.784085, 5.633653, 34.480678], [2.784085, 5.634054, 42.852352], [5.606271, 2.812252, 26.109004], [5.606271, 2.812653, 34.480678], [5.606271, 2.813054, 42.852352], [2.785271, 5.633052, 21.923167], [2.785271, 5.633453, 30.294841], [2.785271, 5.633854, 38.666515], [2.785271, 5.634255, 47.038189], [5.605085, 2.812453, 30.294841], [5.605085, 2.812854, 38.666515], [5.605085, 2.813255, 47.038189]]}, "structure_after_relaxing_A": {"symbols": ["O", "O", "O", "O", "O", "O", "O", "O", "O", "O", "O", "O", "O", "O", "O", "O", "O", "O", "O", "O", "O", "O", "O", "O", "O", "O", "O", "O", "O", "O", "O", "O", "O", "Sn", "Sn", "Sn", "Ti", "Ti", "Ti", "Ti", "Ti", "Sn", "Sn", "Sn", "Sr", "Sr", "Sr", "Pb", "Pb", "Pb", "Sr", "Sr", "Pb", "Pb", "Pb", "O", "O", "O", "O", "O", "O", "O", "O", "O", "O", "O", "O", "O", "O", "O", "O", "O", "O", "O", "O", "O", "O", "O", "O", "O", "O", "O", "O", "O", "O", "O", "O", "O", "O", "O", "O", "O", "O", "O", "Hf", "Hf", "Hf", "Hf", "Hf", "Hf", "Hf", "Hf", "Hf", "Hf", "Hf", "Hf", "Hf", "Sr", "Sr", "Sr", "Sr", "Sr", "Sr", "Sr", "Sr", "Sr", "Sr", "Sr", "Sr", "Sr"], "cell": [[5.642, 0.0, 0.0], [0.0, 5.642, 0.0], [-0.036322, -0.007645, 49.131108]], "positions": [[1.07791, 1.674575, 48.903883], [1.359026, 1.510621, 7.737037], [1.326167, 1.53097, 15.736465], [4.077639, 1.330927, 8.143199], [4.056479, 1.331075, 16.105083], [1.665257, 4.520672, 48.953969], [1.537944, 4.304565, 7.800924], [1.533414, 4.320984, 15.78035], [4.256558, 4.124871, 8.207086], [4.238281, 4.127796, 16.153654], [0.224934, 0.10735, 2.025012], [0.256312, 0.05333, 10.011792], [0.204561, 0.082314, 17.979198], [2.56923, 2.810265, 1.991913], [2.535705, 2.795383, 9.919025], [2.549846, 2.801738, 17.893761], [1.317241, 1.447915, 4.216738], [1.281914, 1.450739, 12.195356], [1.483957, 1.259085, 20.092427], [4.175316, 1.307961, 3.842964], [4.134078, 1.264492, 11.787832], [4.349142, 1.501002, 19.786232], [1.456757, 4.364885, 4.150723], [1.468297, 4.367746, 12.128351], [1.258111, 4.187323, 20.071299], [4.290134, 4.246318, 3.796104], [4.320462, 4.181499, 11.720827], [4.091349, 4.426867, 19.807363], [5.368902, 5.642707, 5.939454], [5.346064, 5.578908, 13.904392], [3.068859, 2.845662, 6.038849], [3.066671, 2.836855, 13.997159], [2.991498, 2.81142, 21.962425], [0.007871, -0.013642, -0.055112], [5.628792, 5.638746, 7.972061], [5.612625, 5.636101, 15.941002], [2.807792, 2.817746, 7.972061], [2.81347, 2.83902, 15.940051], [5.618927, 5.611135, 3.996517], [5.622188, 5.637119, 11.958092], [5.628147, 5.608367, 19.94415], [2.823694, 2.824366, 4.012531], [2.801188, 2.816119, 11.958092], [2.794535, 2.823019, 19.926804], [2.821755, 5.584785, 2.039781], [2.816047, 5.585282, 9.963119], [2.793042, 5.641049, 17.936197], [5.679173, 2.669789, 2.013733], [5.594656, 2.770512, 9.965065], [5.629776, 2.709892, 17.93616], [2.803125, 0.034049, 5.983828], [2.786329, 0.046956, 13.953065], [0.033609, 2.780723, 5.982381], [0.00772, 2.861726, 13.951118], [-0.057808, 2.697742, 21.928361], [1.050339, 1.721393, 23.972136], [1.033385, 1.742851, 32.38629], [1.029365, 1.748485, 40.727516], [3.862704, 1.058192, 24.115951], [3.854385, 1.061255, 32.38923], [3.85894, 1.068943, 40.767073], [3.946212, 1.102645, 0.039868], [1.719332, 4.558578, 23.947971], [1.714971, 4.563851, 32.38629], [1.716031, 4.568144, 40.734267], [4.528735, 3.886952, 24.163126], [4.535971, 3.882255, 32.38923], [4.528735, 3.891711, 40.774003], [4.514904, 3.953687, 0.053231], [5.714594, 5.648182, 26.112849], [5.608075, 5.633653, 34.480678], [5.675793, 5.636084, 42.8395], [2.681104, 2.80932, 26.119526], [2.782281, 2.812653, 34.480678], [2.715972, 2.790995, 42.832741], [1.720127, 1.048202, 28.251902], [1.714971, 1.061456, 36.575067], [1.700024, 1.080496, 44.99341], [4.525951, 1.720955, 28.173498], [4.535971, 1.743051, 36.572127], [4.536422, 1.749274, 44.859949], [1.030687, 3.867643, 28.249089], [1.033385, 3.882456, 36.575067], [1.045157, 3.898983, 44.970143], [3.86692, 4.542514, 28.162515], [3.854385, 4.564051, 36.572127], [3.851408, 4.569543, 44.84026], [5.44254, 5.703967, 21.916683], [5.57428, 5.636061, 30.296756], [5.603281, 5.633854, 38.666515], [5.456255, 5.597315, 47.002267], [2.817028, 2.820922, 30.298367], [2.787075, 2.812854, 38.666515], [2.929803, 2.82133, 46.993963], [5.602839, 5.607938, 24.019483], [5.605678, 5.633553, 32.38776], [5.608414, 5.639178, 40.752517], [2.793758, 2.805858, 24.041339], [2.784678, 2.812553, 32.38776], [2.78016, 2.816666, 40.749021], [2.815803, 2.812372, -0.073365], [5.614289, 5.61972, 28.203347], [5.605678, 5.633754, 36.573597], [5.597737, 5.641294, 44.925688], [2.780512, 2.799834, 28.210107], [2.784678, 2.812754, 36.573597], [2.789141, 2.821037, 44.911966], [2.769043, 5.612017, 26.114331], [2.784085, 5.633653, 34.480678], [2.76299, 5.655961, 42.833645], [5.629553, 2.7766, 26.13085], [5.606271, 2.812653, 34.480678], [5.621049, 2.829724, 42.833958], [2.808595, 5.625886, 21.896696], [2.800556, 5.615448, 30.297175], [2.785271, 5.633854, 38.666515], [2.806145, 5.644475, 47.003256], [5.593735, 2.795211, 30.298969], [5.605085, 2.812854, 38.666515], [5.577839, 2.836497, 46.991307]]}}, "run_times": ["r²SCAN relaxation of a strained layer in the DFT code, 4 runs (20 atoms): 30 to 89 s each on 16 vCPUs (AMD EPYC).", "r²SCAN bands and permittivity of a strained layer in the DFT code, 2 runs (20 atoms): 79 to 138 s each on 16 vCPUs (AMD EPYC).", "r²SCAN, HSE06, dielectric-dependent hybrid and spin–orbit levels of a strained layer in the DFT code, 2 runs (20 atoms): 132 to 170 s each on 16 vCPUs (AMD EPYC).", "r²SCAN relaxation of the superlattice (120 atoms): 326 s on 16 vCPUs (AMD EPYC)."]}